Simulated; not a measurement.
{"formula": "Mg6Pd3Ga", "space_group": "Cmc2_1", "property": "orbital make-up of the electronic states", "method": {"name": "r²SCAN, with Löwdin's projections of the states", "program": "our DFT code", "known_error": "In our tests on 61 crystals, our DFT code and VASP agreed within 0.05 eV on a centre and 1 point on a share nine times in ten, but another choice of orbitals often changes a share by 10 to 60% of itself, and typically moves a centre by 0.1 eV, or by 0.3 for an early metal's d and 0.7 for a metal's p."}, "notes": ["Our DFT code projects the states on free atoms' orbitals, made orthogonal by Löwdin's method, and our own script averages over energy, so counts and shares are approximate.", "A shell's centre is the mean energy of the middle 80% of its filled states, over all its element's atoms, and its marks are the means around their 10% and 90% points. Its count includes its share of the bonds, so a formally empty shell has one too.", "Energies are from the Fermi level, and states are counted down to −12 eV, or −17 for Ga 4s and Ga 4p. A shell may have gaps between its marks, so its centre is a mean and needn't be a level. Weight in a distant band can pull a mark far out, and the centre too.", "Densities of states are of both spins, and are converged to about 5%, except beside narrow peaks and in dips. Those at the Fermi level are averaged over about 0.1 eV, so beside a steep edge they take in its tail."], "caution": "Some of these results are doubtful; see the notes after them.", "values": {"filled_shells": {"Pd 4d": {"electrons_per_atom": 9.7, "centre_eV": -3.18, "lower_mark_eV": -4.1, "upper_mark_eV": -2.2}, "Ga 4s": {"electrons_per_atom": 1.7, "centre_eV": -6.3, "lower_mark_eV": -8.3, "upper_mark_eV": -1.7}, "Ga 4p": {"electrons_per_atom": 3.4, "centre_eV": -2.61, "lower_mark_eV": -5.2, "upper_mark_eV": -0.5}}, "states_at_the_fermi_level_per_eV_per_atom": 0.29, "mean_states_per_eV_per_atom_in_ranges_from_the_fermi_level": {"−1.5 to 0 eV": 0.36, "−0.3 to 0 eV": 0.3, "0 to 0.3 eV": 0.27, "0 to 1.5 eV": 0.28}, "shares_at_the_fermi_level_percent": {"Ga 4p": 20, "Pd 4d": 12, "Ga 4s": 2, "the rest": 67}, "states_at_the_fermi_level_per_eV_per_atom_of_its_element": {"Pd 4d": 0.11, "Ga 4s": 0.056, "Ga 4p": 0.57}}, "structure": {"cell": {"a": 10.639, "b": 10.337, "c": 6.518}, "sites": [["Mg", "4a", 0, 0.1479, 0], ["Mg", "4a", 0, 0.1568, 0.4952], ["Mg", "8b", 0.1632, 0.4925, 0.4978], ["Mg", "8b", 0.2441, 0.254, 0.2432], ["Pd", "4a", 0, 0.3687, 0.2309], ["Pd", "8b", 0.1417, 0.0015, 0.2481], ["Ga", "4a", 0, 0.3649, 0.7644]], "relaxed_in": "r²SCAN", "starting_structure": "a calculated one from the Alexandria database"}, "ground_state": {"method": "r²SCAN", "program": "our DFT code", "energy_above_hull_meV_per_atom": 62, "magnetic_order": "none"}, "notes_on_the_results": {"notes": ["Within 1.5 eV of the Fermi level the density of states, per eV and atom and averaged over about 0.1 eV, is highest (0.42) at −0.45 eV. Within 1.5 eV of the Fermi level it is lowest (0.21) at +0.95 eV.", "The rest of the states lies in shells that aren't named, such as most elements' outer s, or in no orbital, as between the atoms. At the Fermi level it is so large that the named shells are a poor description. Most metals' empty p shells aren't projected on, so their neighbours' counts and shares take in part of that weight."]}, "run_times": {"this_property": ["Our DFT code, r²SCAN single point with density of states (20 atoms, 150 k-points, 810-point k-mesh for the density of states): 89 s on 16 vCPUs (AMD EPYC)."]}}